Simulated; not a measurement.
{"step": "CH3NH2* → CH3NH* + H*", "face": "CoSi₂(110)", "about": "Part of a network of reactions for the thermal atomic layer deposition of CoSi2 on itself. The slab was cut from the crystal at rev-vdW-DF2's lattice (a = 5.349 Å), and is 7.6 Å thick, with its lowest 60% of atoms held and Co and Si outermost. In rev-vdW-DF2 its surface energy is 16% above that of the lowest face that was tried, (111), at chemical potentials midway between those of the film's equilibria with its two neighbouring solids. In rev-vdW-DF2's tests of this slab with Cl, CO and an adatom, a finer k-mesh than the energies' moved an energy of adsorption by up to 0.03 eV (1.8%), a wider cell (where the site was the same) by 0.02 eV (1.3%), and more held layers by 0.03 eV (1.8%), where the percentages are of those energies' mean size.", "method": "Plane-wave PAW DFT in our DFT code. rev-vdW-DF2 made the structures and vibrations, from starts that learned potentials proposed, and r²SCAN+rVV10, optB88-vdW and RPBE are single points on those structures. optB88-vdW is close kin to rev-vdW-DF2, so their agreement shows little, and RPBE has no dispersion, so it binds large fragments too weakly. A star marks what is adsorbed. Each fragment is alone in its cell on a clean face, where a film that grows is crowded and rough. Energies are electronic, with no zero-point energy unless they say so. The slab is Co30Si60, with its lowest 54 atoms held, in a cell of 1.21 nm² by 25 Å, with a dipole correction. Its k-mesh is 2×2 shifted for structures and 3×3 shifted for energies, which are extrapolated from a Gaussian smearing of 0.2 eV. Each energy had a search for lower electronic states. rev-vdW-DF2's also tested for a magnet, and the other methods have spin only where it found one. Wavenumbers are with the slab held still, so by the reduced mass the stretch of a bond to one of its atoms is too low, by up to about half where that atom is much the lighter. Reactants and products are each at their lowest found, and apart, from runs that aren't among those timed here. Free molecules and solids were relaxed in rev-vdW-DF2 too, in cells and meshes of their own, and each method has one cutoff for them and the slab. Atoms count as bonded within 1.22 times the sum of their covalent radii plus 0.1 Å, and hollows of different stacking aren't told apart.", "search": "The learned potential PET-MAD began 18 scans and 40 guesses with the bonds half made, and refined the lowest, which it also tried at 24 other places. Another learned potential climbed from 32 copies of the lowest tops. DFT tried 2 of the lowest paths, and a lower one may exist. Moves between sites and conformers are taken to be faster than the step. One calculator jumped between all these structures, which is the likely cause of any warning on its trajectory's energy.", "known_errors": ["Against 15 barriers of small molecules on Ru, Rh, Ir and NiAl, derived from measurements (three are those of functionals that match molecular beams, one of them RPBE), the mean absolute error was 0.41 eV (46% of the mean size) in rev-vdW-DF2, 0.50 (55%) in r²SCAN+rVV10, 0.35 (39%) in optB88-vdW and 0.16 (18%) in RPBE. On average rev-vdW-DF2 put the 7 from the gas 0.56 eV (77%) too low, the 5 splittings on the surface 0.29 eV (31%) too low and the 3 recombinations 0.28 eV (22%) too high. In rev-vdW-DF2, 29 differences between them of over 0.2 eV (0.87 on average) were 58% off, and 86% had the right sign. So rev-vdW-DF2 missed our pass mark (0.2 eV and 25%, with differences under 50% off and 85% right in sign). RPBE met it. Trends between faces are barely tested. No measured case had a halogen, a precursor or a large ligand, or was on Mo or a silicide.", "A random 162 steps were searched again on PET-MAD alone, about three times as hard and from another seed. In rev-vdW-DF2 its top was over 0.1 eV lower (about 14% of a typical barrier) in 24, and that much higher in 11. Only 10 of the lower ones were converged saddles that lead to the products, and those were at most 0.5 eV lower.", "As a test of the program alone, VASP made r²SCAN+rVV10 single points on the same structures for 1099 steps of smaller fragments without spin. Its barriers differed from our DFT code's by a mean 0.004 eV (0.6% of their mean size), and by at most 0.03."], "outcome": "The top is a saddle that was converged on DFT's forces, with a negative curvature along its mode. DFT relaxations from its two sides gave the structures before and after it. Those could stop at 0.05 eV/Å, so either may be a shelf and no true minimum.", "top_above_the_reactants_eV": {"rev-vdW-DF2": 0.91, "r²SCAN+rVV10": 0.85, "optB88-vdW": 1.0, "RPBE": 1.09, "range": "0.24 eV, 25% of their mean size (0.15 eV without RPBE)"}, "top_above_the_free_molecule_eV": {"rev-vdW-DF2": -0.3, "r²SCAN+rVV10": -0.49, "optB88-vdW": -0.24, "RPBE": 0.44, "range": "0.93 eV, 253% of their mean size (0.25 eV without RPBE)", "signs": "differ, but only by RPBE's"}, "reaction_energy_eV": {"rev-vdW-DF2": -0.36, "r²SCAN+rVV10": -0.5, "optB88-vdW": -0.33, "RPBE": -0.13, "range": "0.37 eV, 112% of their mean size (0.17 eV without RPBE)", "signs": "agree"}, "rates": {"about": "By transition-state theory, at kT/h over the highest in free energy of the top and the two sides, with no tunnelling, diffusion or count of equivalent paths. Where two fragments meet, a constant is per site, and is to be multiplied by both coverages. The adsorbate's atoms vibrate harmonically on a rigid slab, with imaginary modes and those under 50 cm⁻¹ raised to that, which understates the entropy of what is loosely bound.", "°C": [200, 300, 400], "forward": {"rev-vdW-DF2_zero_point_change_to_the_top_eV": -0.2, "rev-vdW-DF2_prefactor_over_the_top_at_300_°C_per_s": "2.6e+12", "log10_rate_constant_per_s": {"rev-vdW-DF2": [4.7, 6.1, 7.1], "r²SCAN+rVV10": [5.5, 6.7, 7.6], "optB88-vdW": [3.8, 5.4, 6.5], "RPBE": [2.8, 4.5, 5.7], "range": [2.7, 2.2, 1.9], "range_without_RPBE": [1.7, 1.3, 1.1]}}, "backward": {"rev-vdW-DF2_zero_point_change_to_the_top_eV": -0.05, "rev-vdW-DF2_prefactor_over_the_top_at_300_°C_per_s": "1.3e+13", "log10_rate_constant_per_s": {"rev-vdW-DF2": [0.0, 2.4, 4.0], "r²SCAN+rVV10": [-0.8, 1.7, 3.4], "optB88-vdW": [-0.5, 1.9, 3.6], "RPBE": [0.6, 2.8, 4.4], "range": [1.4, 1.1, 1.0], "range_without_RPBE": [0.8, 0.7, 0.6]}}, "from_the_gas": {"about": "Of an ideal gas that is trapped at every collision, and then either leaves or takes this step, on 15 sites a nm².", "collisions_per_site_and_s_at_10_Pa": [14000.0, 13000.0, 12000.0], "log10_chance_per_collision": {"rev-vdW-DF2": [-0.4, -0.9, -1.2], "r²SCAN+rVV10": [0.0, -0.1, -0.2], "optB88-vdW": [-0.8, -1.3, -1.6], "RPBE": [-8.0, -7.3, -6.7], "range": [8.0, 7.2, 6.5], "range_without_RPBE": [0.8, 1.2, 1.4]}}}, "in_rev-vdW-DF2": {"apart": {"CH3NH2*": "N to 1 Co", "CH3NH*": "N to 2 Si", "H*": "H to 1 Co and 1 Si"}, "along_the_path": {"before": {"eV_against_the_top_on_the_structures_mesh": -0.77, "parting_N5–H6_Å": 1.03, "bonded": "N to 1 Si"}, "top": {"eV_against_the_top_on_the_structures_mesh": 0.0, "parting_N5–H6_Å": 1.35, "bonded": "N to 1 Co and 1 Si; H to 1 Co"}, "after": {"eV_against_the_top_on_the_structures_mesh": -0.74, "parting_N5–H6_Å": 2.18, "bonded": "N to 1 Co and 1 Si; H to 1 Co and 1 Si"}}, "at_the_top": {"bonds_to_the_slab_Å": {"N5–Si(s)": [1.9], "N5–Co(s)": [2.31], "H6–Co(s)": [1.68]}, "own_bonds_Å": {"C1–H2": 1.1, "C1–H3": 1.1, "C1–H4": 1.1, "C1–N5": 1.48, "N5–H6": 1.35, "N5–H7": 1.04}, "bader_charge_e": -0.37, "bader_charges_e": {"C1": 0.3, "H2": 0.04, "H3": 0.04, "H4": 0.03, "N5": -1.25, "H6": 0.1, "H7": 0.38}, "work_function_eV": {"clean": 5.09, "with_it": 4.43}, "d_band_centre_of_the_bonded_atoms_when_clean_eV": -1.17, "largest_move_of_a_slab_atom_Å": 0.21, "wavenumbers_cm-1": "1165i 98 123 170 234 270 467 703 981 1019 1086 1120 1307 1395 1437 1439 1484 2949 3023 3041 3161", "structure_Å": "C1 0.00 0.00 2.82; H2 1.09 -0.08 2.71; H3 -0.39 -0.94 3.25; H4 -0.24 0.84 3.49; N5 -0.61 0.23 1.49; H6 -0.74 1.53 1.17; H7 -1.64 0.14 1.54; Co(s) 0.47 1.63 0.02; Si(s) -0.01 -0.71 -0.05"}}, "notes": ["No barrier was sought between the gas and its adsorbed state."], "run_times": ["a search for a fragment's poses with the learned potential PET-MAD (97 atoms): 193 s on 16 vCPUs (Intel Xeon).", "a search for a step's saddles with the learned potential PET-MAD (97 atoms): 934 s on 16 vCPUs (Intel Xeon).", "rev-vdW-DF2 search for a saddle and its ends in our DFT code, with the learned potential PET-MAD choosing the steps (97 atoms): 2,250 s on 16 vCPUs (Intel Xeon).", "rev-vdW-DF2 relaxation of a slab in our DFT code (90 atoms): 25 s on 16 vCPUs (AMD EPYC).", "rev-vdW-DF2 single point on a slab in our DFT code, with a search for lower electronic states, 3 runs (90 to 97 atoms): 59 to 864 s each on 16 vCPUs (AMD EPYC, Intel Xeon).", "r²SCAN+rVV10 single point on a slab in our DFT code, with a search for lower electronic states, 2 runs (90 to 97 atoms): 132 to 174 s each on 16 vCPUs (AMD EPYC).", "optB88-vdW single point on a slab in our DFT code, with a search for lower electronic states, 2 runs (90 to 97 atoms): 77 to 154 s each on 16 vCPUs (Intel Xeon).", "RPBE single point on a slab in our DFT code, with a search for lower electronic states, 2 runs (90 to 97 atoms): 38 to 66 s each on 16 vCPUs (AMD EPYC, Intel Xeon).", "searches for saddles and their ends with a learned potential, and not DFT (97 atoms): 26 s on one shared H100.", "rev-vdW-DF2 force constants of an adsorbate by finite differences in our DFT code, 2 runs (97 atoms): 519 to 1,047 s each on 16 vCPUs (AMD EPYC, Intel Xeon)."]}